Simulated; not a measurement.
{"formula": "Rb4Mg3H10", "space_group": "Cmce", "property": "point defect", "of": {"defect": "Zn on Mg's site", "site": ["Mg", "4a", 0, 0, 0]}, "method": {"name": "r²SCAN supercell at one k-point, searched from several starting structures in PBEsol, corrected for its size, and set against HSE06's band edges", "program": "VASP 6.6.1, with our DFT code for the band edges and the permittivity, and pydefect 0.10.1 for the correction"}, "notes": ["The remaining notes are on the crystal's structure and ground state.", "The gap in r²SCAN is typically 20 to 30% too narrow, by our tests."], "caution": "Some of these results are doubtful; see the notes after them.", "structure": {"cell": {"a": 6.004, "b": 14.091, "c": 13.393}, "sites": [["Rb", "8f", 0, 0.04, 0.3611], ["Rb", "8f", 0, 0.243, 0.1042], ["Mg", "4a", 0, 0, 0], ["Mg", "8f", 0, 0.1239, 0.844], ["H", "8e", 0.25, 0.3856, 0.25], ["H", "8f", 0, 0.0252, 0.1447], ["H", "8f", 0, 0.2426, 0.3554], ["H", "16g", 0.2135, 0.0988, 0.9616]], "relaxed_in": "r²SCAN", "starting_structure": "a calculated one from the Materials Project"}, "values": {"host_band_gap_eV": 4.46, "stable_charges": [2, 0], "transition_levels": [{"charges": "+2/0", "above_valence_band_eV": 1.74, "below_conduction_band_eV": 2.73}], "formation_energy_with_fermi_level_at_valence_band_top_eV": {"+2": -2.2, "0": 1.27, "-1": 5.98, "-2": 11.0}, "formation_energy_with_fermi_level_in_mid_gap_eV": 1.27, "growth_for_these_energies": {"chemical_potentials_from_elements_at_0_K_eV": {"Zn": -0.25, "Mg": 0.0}, "in_equilibrium_with": ["elemental Mg", "solid Rb₂MgH₄ (structure by analogy)", "solid MgZn₂ from the Materials Project"]}}, "ground_state": {"method": "r²SCAN", "program": "our DFT code", "energy_above_hull_meV_per_atom": 0, "magnetic_order": "none"}, "notes_on_the_results": {"notes": ["Charges from +2 to −2 were calculated, in a supercell of 102 atoms whose images lie 11.4 Å apart. There, at one mean-value k-point, away from Γ, VASP relaxed 20 defect structures with PBEsol, and then, with r²SCAN, the best at each charge that the defect held. A relaxation stops, often at its first step in the second functional, once it is predicted to gain under 4 meV more in the first or 8 meV in the second, and that gain is counted. One that runs out of steps may have up to 50 meV left. The size correction (after Kumagai and Oba) uses a static permittivity of 6.8 to 10.8 by axis. Of two sites it is on the one that is lowest at a charge of 0, by 0.15 eV in PBEsol. Its other charges were started only there, and on another site its levels may differ.", "Aligned by the mean electrostatic potential, HSE06's valence-band top lies 0.39 eV below r²SCAN's, and its conduction-band bottom 0.12 eV above r²SCAN's, whose gap is 3.95 eV with the supercell's settings. Unless it is said below, a deep level stays put while those edges move, so its depth changes by that edge's shift.", "The level (+2/0) takes more than one electron at once (negative U), and there the charge +1 lies 0.46 eV higher with its hole self-trapped (and its self-interaction taken out). No negative state was found to be stable in the gap (though the crossing (0/−1) lies only 0.24 eV inside the conduction band).", "At a charge of 0, it has 6 H at 1.84 to 1.88 Å, where Mg had 6 H at 1.96 Å. At a charge of +2, it has 4 H at 1.60 to 1.66 Å, where Mg had 6 H at 1.96 Å (of which 2 H are now 2.76 to 3.34 Å away), and lies 0.3 Å off the site, and one H atom has moved 3.4 Å off its site, and two H have formed a bond of 0.75 Å.", "By these energies the crystal can't form from H₂ at 1000 K and 1 bar (−0.71 eV for H), so the growth that needs the least of that gas is taken, whether or not it is the best.", "The following capture's numbers are only for information, and aren't settled, since one of its two states is never stable. At a charge of +1 the defect can capture an electron from the conduction-band bottom, which frees 3.19 eV. The atoms then move, by 2.9 amu^½ Å in mass-weighted distance, and give 0.94 eV to phonons, so the emission peaks at 2.25 eV. Of that relaxation, 0.35 eV is the correction for the cell's size, mostly for the ions' polarisation beyond it. The motion and its forces are only those within the cell. By the forces that set off that motion, the phonons' mean energy is 134 meV, and so the Huang–Rhys factor is 7.0. That makes the band 0.84 eV wide at half its height in the cold, and 0.84 eV at 300 K. The two states' parabolas cross 1.3 eV up, which is the classical barrier to capture without light. Any error in HSE06's gap passes into these energies. This capture is at the level (+1/0), 1.27 eV above the valence-band top and 3.19 eV below the conduction-band bottom. That isn't among the levels above, since the state at a charge of +1 misses being stable by 0.46 eV where it comes nearest. In that state the hole traps itself. 30% of its orbital is on one Zn, with 52% in all on four H nearby. The Zn's 6 bonds to H, of 1.84 to 1.88 Å, change by between −0.18 and +0.12 Å.", "With the Fermi level at the valence-band top, the formation energy is 0.00 eV at a charge of +1. By these runs that charge is never stable.", "With the Fermi level less than 1.10 eV above the valence-band top its energy is below zero, so it would form until it had pushed the Fermi level back.", "At a charge of −1 and −2, where it isn't stable, the last carriers may be the band's own, which only so small a cell holds near the defect. An electron that might trap itself beside it wasn't sought. This Zn has no valence electron left to give once the defect's charge is 0, so at +2 the further holes are on the host's atoms. Only the nearest neighbours are listed, so longer bonds may be left out. HSE06 often makes so wide a gap too narrow, by a few tenths of an eV or, in the widest, by over 2 eV, so levels may lie further from one edge or both than is given, and one just inside the true gap may be missed. The edges' error also passes into the formation energies of charged states, and of those with a shallow or localised carrier."], "on_the_method": {"known_error": "This sort of defect wasn't checked systematically, but donors' levels deeper than 0.1 eV were 0.4 eV from measured ones on average, and anion vacancies' 0.6 eV; formation energies were 0.5 eV off for Schottky and Frenkel pairs, nearly all in halides, and a like calculation of neutral oxygen vacancies was 0.8 eV off."}}, "run_times": {"this_property": ["Our DFT code, r²SCAN single point (34 atoms, 16 k-points): 17 s on 4 vCPUs (Intel Xeon).", "Our DFT code, HSE06 single point with band energies (34 atoms, 12 k-points, bands at 4 k-points): 3.0 min on 16 vCPUs (Intel Xeon).", "Our DFT code, r²SCAN single point with band energies (34 atoms, 40 k-points, bands at 4 k-points): 16 s on 16 vCPUs (Intel Xeon).", "Our DFT code, r²SCAN DFPT Γ-point phonons, permittivity and Born charges with their ground state (34 atoms, 16 k-points, further k-points of its own for the field's response): 1.7 min on 16 vCPUs (Intel Xeon).", "pydefect, finite-size charge corrections, 34 runs: 2 to 6 s each on 4 vCPUs (AMD EPYC), summing to 1.8 min.", "Its runs, timed or not, include those on the perfect crystal, and any on an element, but not those behind its hull of competing phases."]}}